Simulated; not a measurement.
{"formula": "MgIn2Ga9", "space_group": "P4/mmm", "property": "Bader charges", "method": {"name": "r²SCAN, with Bader's analysis of the density", "program": "our DFT code", "known_error": "In our tests on over 100 crystals, our DFT code's and VASP's mean charges of an element differed by 0.01 e in the median, and by about 0.3 e at most, in perchlorates, where our DFT code's match a calculation with all the electrons."}, "notes": ["Sites are numbered by element in the order of the structure's list, and are given only where an element's atoms differ by 0.05 e or more.", "A Bader charge is not an oxidation state: in a salt it's usually smaller, and in an alloy it also counts how the atoms share the space.", "Our own script averages the atoms' charges, and gives any maximum of the density on a bond between two like atoms of a non-metal or metalloid to those atoms.", "Electrons between the atoms, as in an electride, count as an atom's unless the density has a maximum there."], "caution": "The crystal's structure or ground state is in some doubt; see the notes after the results.", "values": {"mean_charges_e": {"Mg": 1.57, "In": 0.25, "Ga": -0.23}, "charges_of_unlike_sites_e": {"Ga1": -0.76, "Ga2": -0.04, "Ga3": -0.11, "Ga4": -0.25}, "mean_basin_volumes_Å3": {"Mg": 6.1, "In": 23.5, "Ga": 20.5}}, "structure": {"cell": {"a": 3.945, "c": 15.278}, "sites": [["Mg", "1a", 0, 0, 0], ["In", "2g", 0, 0, 0.2997], ["Ga", "1c", 0.5, 0.5, 0], ["Ga", "2e", 0, 0.5, 0.5], ["Ga", "2h", 0.5, 0.5, 0.3679], ["Ga", "4i", 0, 0.5, 0.145]], "relaxed_in": "r²SCAN", "starting_structure": "a calculated one from the Alexandria database"}, "ground_state": {"method": "r²SCAN", "program": "our DFT code", "energy_above_hull_meV_per_atom": 120, "magnetic_order": "none"}, "notes_on_the_results": {"notes": ["The remaining notes are on the crystal's structure and ground state.", "The crystal's relaxation moved far from the starting structure.", "Started from a learned potential's guess instead, DFT relaxes the crystal into another form, with space group P4/mmm and 19.73 Å³ per atom, which is 12 meV per atom lower, and which the energy above the hull doesn't count."]}, "run_times": {"this_property": ["Our DFT code, r²SCAN single point with Bader charges (12 atoms, 392 k-points): 61 s on 4 vCPUs (Intel Xeon)."]}}